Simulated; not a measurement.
{"formula": "WCl6", "space_group": "R-3", "property": "relaxed structure and ground state", "method": {"name": "PBE", "program": "VASP 6.6.1", "in_general": "The crystal is relaxed with density functional theory in VASP, a plane-wave PAW code, using PBE, a GGA functional, with spin. DFT starts from a learned potential's guess (PET-MAD or PET-OMat) where that lies near the starting structure, and from the starting structure too where the guess goes far. A few collinear magnetic orders are tried wherever a moment survives, and the relaxation keeps the starting symmetry unless such an order lowers it. All this is at 0 K, for perfectly ordered crystals, without zero-point energy, spin–orbit coupling, a Hubbard U or long-range dispersion forces. VASP gives the energies, forces and stresses, and our own optimiser moves the atoms and the cell, with the stress corrected for the finite cutoff."}, "caution": "Some of these results are doubtful; see the notes after them.", "structure": {"cell": {"a": 6.86, "c": 18.193}, "sites": [["W", "3a", 0, 0, 0], ["Cl", "18f", 0.0174, 0.2827, 0.0732]], "relaxed_in": "PBE", "starting_structure": "a measured one from the Crystallography Open Database", "before_relaxation": {"space_group": "R-3", "cell": {"a": 6.088, "c": 16.68}, "sites": [["W", "3a", 0, 0, 0], ["Cl", "18f", 0, 0.295, 0.08]]}}, "values": {"volume_Å3_per_atom": 35.31, "density_g_per_cm3": 2.66, "formation_energy_eV_per_atom": -0.915, "band_gap_eV": 1.89, "least_direct_gap_eV": 1.93, "magnetic_order": "none"}, "measured": ["Measured at an unlisted temperature: a = 6.088 Å and c = 16.680 Å (Recueil des Travaux Chimiques des Pays-Bas et de la Belgique 62, 197, 1943; COD 1537510). Cells that old were often given in kX units, and so may be 0.2% too short. The relaxed volume is 38.5% larger. In the measured cell, the relaxed fractional coordinates put every atom within 0.20 Å of its measured place. One W atom's 6 nearest Cl in the measured crystal lie at a mean of 2.24 Å, and in the relaxed one the same atoms lie at a mean of 2.31 Å. Either the calculation or the measurement may be at fault, since published coordinates are often much less sure than the cell."], "notes_on_the_results": {"notes": ["Relaxed WCl₆: space group R-3, 7 atoms in the primitive cell, 35.31 Å³ per atom, 2.66 g/cm³", "Neighbours: W has 6 Cl at 2.31 Å [WCl₆ octahedron]. Cl has 1 W at 2.31 Å.", "The strongest bonds, judged by their lengths, form separate WCl₆ groups, and the shortest contact between those is Cl–Cl at 4.06 Å.", "Formation energy: −0.915 eV per atom, from bcc W (space group Im-3m) and Cl₂ molecules.", "Magnetism: no moments survive from a start with parallel spins.", "Band gap (PBE): 1.89 eV, indirect, from the zone-boundary point k = (0, 0.5, 1) to Γ. The least direct gap is 1.93 eV, at the zone-boundary point k = (0, 0.5, 1). Here k is in the reciprocal axes of the conventional cell."], "on_the_method": {"caveats": ["Its layers, chains or molecules are all but unbound in this functional, so its volume probably depends on where the relaxation stopped."]}}, "run_times": {"this_calculation": ["VASP, PBE single point (7 atoms, 3×3×3 k-mesh, spin-polarised, light settings): 21 s on 16 vCPUs (AMD EPYC).", "The learned potential PET-OMat, finite-difference Hessian to precondition DFT's relaxation, 3 runs (7 atoms): 10 to 11 s each on 4 vCPUs (AMD EPYC), summing to 32 s.", "VASP, PBE relaxation, 3 runs (7 atoms): from 35 s (25 k-points, 3 steps) to 2.6 min (3×3×3 k-mesh, 10 steps) on 16 vCPUs, summing to 4.3 min.", "VASP, PBE single point with band energies (7 atoms, 50 k-points, bands at 51 k-points): 90 s on 16 vCPUs (AMD EPYC).", "Together these used 1.7 vCPU-hours."]}}